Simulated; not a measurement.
{"material": "amorphous Al₀.₉Ba₀.₁O₁.₀₅N₀.₂₆ on GaN", "family": "amorphous insulators on GaN and silicon carbide", "design": {"channel": "GaN", "host": "Al", "guest": "Ba", "share": 0.1, "nitrogen": 0.2}, "what": "one cell of amorphous Al₀.₉Ba₀.₁O₁.₀₅N₀.₂₆", "formula": "Al48Ba5N14O56", "method": "Quenched from the melt with the learned potential PET-MAD, which also gave the vibrations, and relaxed with its cell in r²SCAN (our DFT code). The gap with vibrations is from one snapshot, so its difference from the gap at rest is noisy. A gap is at Γ. It passes over one filled level for every 20 anions, and up to as many empty ones that are spread over fewer than ten atoms. Our DFT code is version 0.2.0, and VASP is version 6.6.1, in our patched build r10. PET-MAD gives forces in two ways, as the gradient of its energy and by a quicker direct prediction, which needn't agree with it. This cell was quenched with the gradient, and the glasses in the method's own check against measurements with the direct forces. The optical permittivity is from r²SCAN in VASP.", "check_against_measurements": {"summary": "Barriers for holes were compared with 18 photoemission values from three groups, mostly of simple oxides on GaN. A change of insulator within one group's values was 0.63 eV off, against 1.03 eV for predicting no change, but among the metal oxides alone it was hardly better than predicting no change. Barriers for electrons failed the same check (1.6 eV off, no better than no change), and oxynitrides, the interface's own dipole and the other properties are unchecked.", "properties": {"barrier for holes": {"bar": "missed, with an error in a change of 0.63 eV, where 0.5 was allowed and predicting no change gives 1.03", "least_change_taken_as_resolved": "0.65 eV"}}, "failed": {"barrier for electrons": "an error in a change of 1.63 eV, against a bar of 0.50 and 1.60 for predicting no change"}}, "known_limit": "Against 12 measured cases on GaN and SiC, ten of this method's conduction edges were within about 0.8 eV, as often high as low. MgO's was about 3 eV too low, and that of an oxide of Al and Ti 1.5 eV too high. So a change in the barrier for electrons between insulators was no better than predicting none.", "caveats": ["By our own rule, a cell is partly crystallised if its cations' strongest Bragg peak is over half a perfect crystal's. Glassy ones have 0.15 to 0.4 of it, and some lie between.", "The hybrid's gaps of these glasses can miss those of real films by about 2 eV either way. Silica's is 9.9 eV against a measured 8.9 (Afanas'ev and Stesmans, 2000), and MgO's barriers on GaN are 2.3 eV for holes and 0.1 for electrons, against a measured 1.2 and 2.8 (Supardan and colleagues, 2019)."], "quench_ps": 13.8, "partly_crystallised": false, "density_g_cm3": 3.084, "optical_permittivity_zz": 2.887, "gap_ev": {"r2scan": 3.243, "hse06": 4.067, "dielectric_dependent_pbe0": 5.597, "dielectric_dependent_pbe0_with_vibrations": 5.237}, "cations": {"Al": {"anions_around": 4.271, "median_bond_angstrom": 1.819}, "Ba": {"anions_around": 5.8, "median_bond_angstrom": 2.823}}, "largest_force_left_ev_angstrom": 0.021, "structure_from_learned_potential": {"lattice_angstrom": [[11.845, 0.0, 0.0], [0.0, 11.845, 0.0], [0.0, 0.0, 11.845]], "sites_fractional": [["Al", 0.7269, 0.9304, 0.2081], ["Al", 0.7612, 0.3898, 0.6681], ["O", 0.5181, 0.6259, 0.8465], ["Al", 0.6996, 0.1903, 0.8096], ["N", 0.7002, 0.2528, 0.6649], ["O", 0.6594, 0.4635, 0.7567], ["O", 0.0143, 0.955, 0.6272], ["Al", 0.4511, 0.8319, 0.228], ["Al", 0.0653, 0.094, 0.9338], ["O", 0.4312, 0.3377, 0.1184], ["Al", 0.1072, 0.3519, 0.9676], ["O", 0.5758, 0.9692, 0.0036], ["Al", 0.3087, 0.3877, 0.8211], ["N", 0.0471, 0.6034, 0.8242], ["N", 0.1801, 0.9945, 0.4393], ["N", 0.2375, 0.4295, 0.9528], ["Al", 0.521, 0.4813, 0.8102], ["Al", 0.2945, 0.7527, 0.6412], ["N", 0.4195, 0.1281, 0.0128], ["Al", 0.509, 0.0306, 0.1277], ["O", 0.5399, 0.1453, 0.2234], ["O", 0.7939, 0.4444, 0.5244], ["O", 0.4221, 0.5898, 0.3607], ["O", 0.6365, 0.1337, 0.4633], ["Al", 0.4727, 0.7063, 0.4511], ["Al", 0.6807, 0.4333, 0.4024], ["O", 0.7374, 0.5467, 0.317], ["O", 0.5786, 0.9258, 0.2198], ["Al", 0.29, 0.3985, 0.0967], ["O", 0.5513, 0.4435, 0.484], ["O", 0.0015, 0.961, 0.9387], ["Al", 0.13, 0.0396, 0.5814], ["Al", 0.6586, 0.1637, 0.3202], ["Ba", 0.4862, 0.2413, 0.5777], ["O", 0.9948, 0.7179, 0.3387], ["Al", 0.671, 0.6793, 0.3096], ["O", 0.3803, 0.9482, 0.1476], ["O", 0.8401, 0.6841, 0.4739], ["Al", 0.9281, 0.5208, 0.8621], ["Al", 0.4357, 0.61, 0.2116], ["O", 0.4081, 0.8247, 0.3798], ["O", 0.2071, 0.0976, 0.189], ["O", 0.8885, 0.9333, 0.4259], ["Al", 0.2891, 0.1021, 0.8277], ["O", 0.8857, 0.4042, 0.7606], ["Al", 0.8802, 0.9461, 0.5746], ["O", 0.0054, 0.1303, 0.0695], ["Al", 0.1469, 0.4651, 0.4596], ["O", 0.0535, 0.3662, 0.4069], ["O", 0.8021, 0.5943, 0.8973], ["N", 0.0233, 0.9321, 0.2113], ["O", 0.3464, 0.7251, 0.1742], ["Ba", 0.6638, 0.718, 0.0124], ["Al", 0.9484, 0.9797, 0.0803], ["O", 0.8154, 0.2126, 0.8939], ["Al", 0.0174, 0.2306, 0.4491], ["O", 0.1937, 0.7753, 0.3237], ["O", 0.9663, 0.4105, 0.9653], ["O", 0.578, 0.2221, 0.8965], ["Al", 0.1102, 0.5413, 0.7005], ["Al", 0.2979, 0.0549, 0.0779], ["Al", 0.2704, 0.8704, 0.4451], ["O", 0.4017, 0.3276, 0.344], ["Al", 0.8964, 0.5609, 0.5467], ["O", 0.2421, 0.6156, 0.6992], ["Al", 0.8755, 0.7924, 0.3772], ["Al", 0.2284, 0.6462, 0.2329], ["O", 0.6232, 0.7155, 0.4507], ["O", 0.7786, 0.0334, 0.6311], ["Ba", 0.9515, 0.4942, 0.2367], ["O", 0.1111, 0.6765, 0.1423], ["N", 0.7991, 0.9397, 0.0736], ["O", 0.8367, 0.6089, 0.6714], ["O", 0.1937, 0.7605, 0.5308], ["N", 0.6521, 0.3176, 0.3029], ["O", 0.0903, 0.1969, 0.5769], ["N", 0.4235, 0.6718, 0.5921], ["O", 0.3342, 0.9007, 0.5895], ["O", 0.213, 0.0596, 0.9506], ["O", 0.419, 0.0403, 0.7909], ["Al", 0.3467, 0.5417, 0.6215], ["Al", 0.9228, 0.2975, 0.8629], ["O", 0.5559, 0.8683, 0.6936], ["Al", 0.7278, 0.5967, 0.7697], ["Al", 0.5056, 0.2927, 0.2452], ["Al", 0.1245, 0.0235, 0.3011], ["O", 0.2994, 0.2437, 0.7847], ["O", 0.7661, 0.062, 0.2791], ["Al", 0.4197, 0.4515, 0.4158], ["Al", 0.6958, 0.927, 0.723], ["O", 0.2944, 0.459, 0.5066], ["O", 0.6407, 0.6741, 0.6806], ["O", 0.8751, 0.1688, 0.4698], ["O", 0.3652, 0.7952, 0.7739], ["O", 0.1447, 0.3215, 0.1199], ["O", 0.4089, 0.4463, 0.7135], ["O", 0.1624, 0.5644, 0.3467], ["O", 0.3129, 0.5231, 0.1742], ["Ba", 0.9562, 0.8047, 0.7947], ["Al", 0.8963, 0.0689, 0.3504], ["Al", 0.4727, 0.2727, 0.9864], ["O", 0.1723, 0.3986, 0.7131], ["N", 0.0253, 0.1503, 0.3135], ["Al", 0.5275, 0.0724, 0.8988], ["N", 0.5596, 0.6949, 0.2056], ["Al", 0.5055, 0.7199, 0.7236], ["O", 0.1935, 0.079, 0.7145], ["Al", 0.1488, 0.2424, 0.7176], ["Al", 0.4191, 0.9206, 0.7066], ["Al", 0.1114, 0.6815, 0.4367], ["Al", 0.7486, 0.1561, 0.5574], ["N", 0.662, 0.0431, 0.8204], ["N", 0.0665, 0.234, 0.8588], ["O", 0.744, 0.8458, 0.8494], ["O", 0.4493, 0.3954, 0.9052], ["O", 0.7898, 0.8363, 0.6257], ["Al", 0.7192, 0.964, 0.9438], ["N", 0.0539, 0.5618, 0.5461], ["Al", 0.0741, 0.7927, 0.2301], ["O", 0.7682, 0.7957, 0.2762], ["Al", 0.726, 0.715, 0.5684], ["Al", 0.0896, 0.1916, 0.1757], ["Ba", 0.2353, 0.6617, 0.9412]]}, "structure_after_r2scan": {"lattice_angstrom": [[11.837, -0.286, -0.214], [-0.286, 12.099, 0.033], [-0.214, 0.033, 11.567]], "sites_fractional": [["Al", 0.72, 0.934, 0.2134], ["Al", 0.759, 0.3913, 0.6667], ["O", 0.5255, 0.6208, 0.8501], ["Al", 0.6994, 0.1915, 0.8142], ["N", 0.703, 0.2527, 0.6664], ["O", 0.6603, 0.4636, 0.7537], ["O", 0.0166, 0.9534, 0.6307], ["Al", 0.447, 0.8337, 0.2282], ["Al", 0.0586, 0.0961, 0.9292], ["O", 0.4296, 0.3334, 0.1161], ["Al", 0.1124, 0.3498, 0.9658], ["O", 0.5739, 0.9802, 0.0081], ["Al", 0.3113, 0.3865, 0.8181], ["N", 0.0537, 0.601, 0.8215], ["N", 0.1862, 0.9894, 0.4426], ["N", 0.2441, 0.427, 0.9501], ["Al", 0.5245, 0.4807, 0.8086], ["Al", 0.2981, 0.7452, 0.643], ["N", 0.4079, 0.1258, 0.0001], ["Al", 0.5038, 0.0307, 0.1297], ["O", 0.5328, 0.1475, 0.2215], ["O", 0.791, 0.449, 0.5227], ["O", 0.4227, 0.5919, 0.3593], ["O", 0.6327, 0.1311, 0.4656], ["Al", 0.474, 0.7084, 0.4525], ["Al", 0.6774, 0.438, 0.4008], ["O", 0.7287, 0.5527, 0.3132], ["O", 0.5722, 0.9304, 0.2259], ["Al", 0.2942, 0.3971, 0.0984], ["O", 0.5508, 0.447, 0.4829], ["O", 0.9834, 0.9686, 0.9309], ["Al", 0.1346, 0.0361, 0.5839], ["Al", 0.6552, 0.1664, 0.3215], ["Ba", 0.4841, 0.2404, 0.5703], ["O", 0.9913, 0.7181, 0.3316], ["Al", 0.6685, 0.683, 0.311], ["O", 0.373, 0.9501, 0.1486], ["O", 0.8447, 0.694, 0.4755], ["Al", 0.935, 0.5197, 0.8653], ["Al", 0.4325, 0.6168, 0.2079], ["O", 0.4079, 0.8229, 0.382], ["O", 0.2098, 0.1016, 0.1956], ["O", 0.889, 0.9385, 0.4239], ["Al", 0.2971, 0.1034, 0.8407], ["O", 0.8854, 0.4076, 0.7613], ["Al", 0.8806, 0.9497, 0.5772], ["O", 0.0065, 0.1282, 0.0697], ["Al", 0.142, 0.4648, 0.4553], ["O", 0.0517, 0.362, 0.3981], ["O", 0.8127, 0.5926, 0.902], ["N", 0.0322, 0.9256, 0.2031], ["O", 0.3417, 0.7257, 0.1691], ["Ba", 0.6784, 0.7177, 0.0183], ["Al", 0.9461, 0.9804, 0.0799], ["O", 0.8152, 0.2183, 0.9041], ["Al", 0.0201, 0.2293, 0.4476], ["O", 0.1942, 0.7706, 0.3206], ["O", 0.9747, 0.4092, 0.9684], ["O", 0.579, 0.22, 0.9001], ["Al", 0.111, 0.5345, 0.6991], ["Al", 0.2902, 0.0549, 0.0813], ["Al", 0.2697, 0.8657, 0.4468], ["O", 0.399, 0.3292, 0.3424], ["Al", 0.8942, 0.5667, 0.5435], ["O", 0.2455, 0.6082, 0.6984], ["Al", 0.8813, 0.7985, 0.373], ["Al", 0.2244, 0.6458, 0.2286], ["O", 0.6249, 0.7162, 0.4541], ["O", 0.7834, 0.0356, 0.6326], ["Ba", 0.9526, 0.4911, 0.2212], ["O", 0.1045, 0.6727, 0.1343], ["N", 0.7956, 0.9414, 0.0809], ["O", 0.8349, 0.6138, 0.6691], ["O", 0.1922, 0.7533, 0.5311], ["N", 0.6492, 0.3174, 0.3073], ["O", 0.0971, 0.1912, 0.574], ["N", 0.4248, 0.6705, 0.5938], ["O", 0.3359, 0.8903, 0.5932], ["O", 0.202, 0.0559, 0.9522], ["O", 0.4175, 0.0375, 0.7878], ["Al", 0.3463, 0.5407, 0.6193], ["Al", 0.9232, 0.2993, 0.8617], ["O", 0.5579, 0.8667, 0.6942], ["Al", 0.7311, 0.5948, 0.772], ["Al", 0.5021, 0.2914, 0.2474], ["Al", 0.1236, 0.02, 0.3028], ["O", 0.3011, 0.2438, 0.7884], ["O", 0.7583, 0.0681, 0.2805], ["Al", 0.4174, 0.4541, 0.4123], ["Al", 0.6982, 0.9301, 0.7249], ["O", 0.2913, 0.4614, 0.4991], ["O", 0.6465, 0.6793, 0.6884], ["O", 0.8744, 0.1736, 0.4708], ["O", 0.3734, 0.7877, 0.7809], ["O", 0.1512, 0.3186, 0.1216], ["O", 0.4092, 0.4458, 0.7093], ["O", 0.1542, 0.5636, 0.3399], ["O", 0.3106, 0.525, 0.1709], ["Ba", 0.9569, 0.8009, 0.8005], ["Al", 0.8898, 0.0746, 0.3543], ["Al", 0.4703, 0.2691, 0.9831], ["O", 0.1727, 0.3947, 0.7088], ["N", 0.0259, 0.1422, 0.3153], ["Al", 0.5279, 0.0741, 0.8971], ["N", 0.556, 0.7047, 0.2025], ["Al", 0.5119, 0.7192, 0.7276], ["O", 0.1958, 0.0797, 0.721], ["Al", 0.1522, 0.237, 0.7186], ["Al", 0.4234, 0.915, 0.7127], ["Al", 0.1075, 0.6768, 0.4316], ["Al", 0.7491, 0.1566, 0.5609], ["N", 0.6601, 0.0453, 0.8192], ["N", 0.0633, 0.2352, 0.8557], ["O", 0.7422, 0.8533, 0.856], ["O", 0.457, 0.3918, 0.9036], ["O", 0.7911, 0.8412, 0.6306], ["Al", 0.7163, 0.9691, 0.9476], ["N", 0.0502, 0.5574, 0.5403], ["Al", 0.0751, 0.7889, 0.2218], ["O", 0.7644, 0.8011, 0.2769], ["Al", 0.7326, 0.7166, 0.5733], ["Al", 0.0937, 0.1901, 0.1789], ["Ba", 0.2457, 0.654, 0.9386]]}, "run_times": ["r²SCAN and HSE06 on the channel's crystal in our DFT code (4 atoms): 11 s on 16 vCPUs (Intel Xeon).", "melt and quench of the insulator on the channel with PET-MAD, 10 runs (308 atoms): 879 to 1,975 s each on 16 vCPUs (AMD EPYC, Intel Xeon).", "r²SCAN relaxation of the stack in our DFT code, 10 runs (398 atoms): 389 to 859 s each on 16 vCPUs (AMD EPYC, Intel Xeon).", "melt, quench and vibrations of the glass with PET-MAD, on its energy's gradient, 6 runs (123 atoms): 2,345 to 4,300 s each on 4 vCPUs (AMD EPYC, Intel Xeon).", "r²SCAN relaxation of the glass in our DFT code, 6 runs (123 atoms): 107 to 914 s each on 16 vCPUs (AMD EPYC, Intel Xeon).", "levels of the glass in our DFT code, once with HSE06 and twice with dielectric-dependent PBE0, 6 runs (123 atoms): 154 to 340 s each on 16 vCPUs (AMD EPYC, Intel Xeon)."]}